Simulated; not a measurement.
{"material": "HfO2 with Ce on 6.25% of the cation sites, as a (001) film at +2% biaxial strain", "series": ["Fluorite oxides with 2 Ce on cation sites, in a cell of 32 formula units, as a (001) film at +2% strain: the host changes", "HfO2 with 2 X on cation sites, in a cell of 32 formula units, as a (001) film at +2% strain: the element X changes", "HfO2 with 2 Ce on cation sites, in a cell of 32 formula units, as a (001) film: the strain changes", "HfO2 with n Ce on cation sites, in a cell of 32 formula units, as a (001) film at +2% strain: the number n changes"], "method": "Plane-wave PAW DFT in our DFT code, with static nuclei, in a neutral periodic cell of 32 formula units, Hf30Ce2O64. Structures were searched with the learned potential PET-MAD, which also proposed the steps, and relaxed on r²SCAN+rVV10's forces at the k-point (¼, ¼, ¼). Values in r²SCAN, PBEsol and LDA are each relaxed again in that functional, on its own lattice, and HSE06's are single points on the r²SCAN+rVV10 structures. Energies, gaps and charges are taken on four k-points that include Γ, after a search for lower electronic states, which also tries spin in the main method, and in the others if the gap is narrow. A gap is between the last filled and the first empty level there, a defect's included. The smooth cutoff is centred at 570 eV, or 510 eV in HSE06. The film is a bulk cell with no surfaces, whose plane is held at this strain from the same composition's stress-free polar phase (positive is tensile). It can stretch and shear out of that plane. The polar phase's long axis is a, its polar and spacer layers alternate along b, and its polar axis is c. Space groups are those of the pure oxides. The starting state was tested for a plateau by relaxing its atoms further, towards 0.001 eV/Å, and then its cell if they moved, and any fall of over 0.5 meV per formula unit was kept. The reversed states and any minimum on a route weren't tested so. The cations are in one fixed quasi-random arrangement. Coordinations are Hoppe's effective ones, with their weighted bond lengths. The dopants' and vacancies' sites aren't searched again in the reversed state, so it can differ in energy. Uniform reversal is a climbing elastic band on which the rows of anions along c are held in step, as is the ions' net shift along a and b. The atoms are otherwise free. A barrier is its top over the starting state. That top wasn't tested for a second unstable direction, so a lower way may lie beside it. The polarisation is half the charge that a reversal moves along c, by Berry phases. Those phases, and the images' and the reversed state's energies, are at (¼, ¼, ¼). The steepest slope is the field along c at which the band's own path would run downhill throughout. Nothing is relaxed in a field, so it only estimates the intrinsic coercive field. Real films switch by nuclei and moving walls, at lower fields. The free path holds no atoms, and its barrier depends on the cell's size. It was searched with PET-MAD, on which its way between the saddles rests. The other methods have only the saddle that is highest in the main one.", "known_errors": ["The checks against measurements give mean differences, for r²SCAN+rVV10 unless another method is named. Our marks were set beforehand. A value's is in brackets, and changes between compositions or stresses have to be within 50% of their size, with 80% going the right way.", "The polarisation by the tetragonal route, against spontaneous ones inferred from Y-doped HfO2 films: 12% off on 3 values (mark 20%). This met our marks.", "That polarisation, against √3 times the remanent one of (111) HfO2 films with Ce, Y or Zr: 2.1 times as large on 5 values (mark 20%); the changes are 46% off; 2 of 2 go the right way. This missed our marks. A remanent value counts only the part of a film that is polar and switches.", "The steepest slope of a uniform reversal's energy against its polarisation, on the route where it's least, against the coercive fields along c of (111) HfO2 films with Ce, Y or Zr: 7.7 times as large on 5 values (mark 50%). This missed our marks. Films switch by nuclei and moving walls.", "Barriers have no measured values. Other dopants weren't checked, nor the effects of vacancies or strain.", "VASP's r²SCAN+rVV10 differs by 4% on 22 barriers (of 74 meV per formula unit on average).", "In undoped crystals, on 24 barriers (of 106 meV per formula unit on average), the differences from the RPA are 5% for r²SCAN+rVV10, 7% for r²SCAN, 5% for PBEsol, 9% for LDA and 12% for HSE06.", "The free path is searched twice, the second time harder, and the lower sound one is kept. ", "Our DFT code warns that the Berry phases' mesh is coarse, but 2×2×4 k-points changed 15 polarisations by 0.3% at most.", "Another quasi-random arrangement of the dopants changed 48 uniform barriers by 11% on average, and 37 meV per formula unit at most."], "doubts": ["Some of these results are doubtful; see the notes after them."], "starting_state": {"r²SCAN+rVV10": {"a_b_c_A": [5.357, 5.147, 5.013], "angles_deg": [89.7, 90.0, 90.0], "volume_per_cation_site_A3": 34.56, "by_element": {"Ce": {"coordination": 6.7, "bond_A": 2.279, "bader_charge_e": 2.42}, "Hf": {"coordination": 6.6, "bond_A": 2.145, "bader_charge_e": 2.73}, "O": {"coordination": 3.3, "bond_A": 2.151, "bader_charge_e": -1.36}}, "mean_anion_shifts_from_fluorite_A": {"tetragonal_along_a": 0.372, "polar_along_c": 0.259, "antipolar_along_c": 0.269}, "mean_stress_in_the_plane_GPa": 8.5}, "gap_eV": {"r²SCAN+rVV10": 2.27, "HSE06": 3.87}}, "uniform_reversal": {"by the tetragonal structure": {"motion": "The threefold oxygens go back through their fluorite sites, and the same layers end polar.", "barrier_meV_per_formula_unit": null, "polarisation_uC_per_cm2": {"r²SCAN+rVV10": 44.5, "r²SCAN": 41.4, "PBEsol": 44.8, "LDA": 48.1}, "reversed_state's_energy_meV_per_formula_unit": {"r²SCAN+rVV10": 3.3, "r²SCAN": 3.3, "PBEsol": 2.9, "LDA": 3.1}, "no_field": "The r²SCAN+rVV10 band left this route.", "r²SCAN+rVV10": {"tetragonal_minimum": "none, so the band may pass by other structures", "note": "A structure on the way lies below both polar states, so they're only metastable against it.", "anions'_mean_travel_against_the_cations_A": 0.518, "effective_charge_of_an_anion_over_that_travel_e": -1.85, "images": {"charge_switched_uC_per_cm2": [0.0, 5.2, 10.7, 15.0, 19.0, 27.2, 36.0, 41.9, 44.2, 44.3, 44.4, 44.6, 44.8, 44.7, 44.7, 44.5, 44.5, 44.5, 44.3, 46.1, 51.8, 59.1, 67.9, 73.2, 78.5, 83.9, 89.0], "energy_meV_per_formula_unit": [0.0, 9.2, 18.1, 13.7, 3.6, 2.5, -18.8, -49.8, -32.2, 7.2, 39.5, 52.4, 54.4, 49.0, 29.9, -0.5, -30.9, -49.5, -55.2, -48.1, -24.5, -4.0, 0.8, 12.8, 22.0, 12.8, 3.3], "largest_force_left_eV_per_A": 0.06}}, "top": {"r²SCAN+rVV10": {"a_b_c_A": [5.357, 5.147, 5.054], "angles_deg": [90.0, 84.9, 90.0], "volume_per_cation_site_A3": 34.7, "by_element": {"Ce": {"coordination": 7.2, "bond_A": 2.302, "bader_charge_e": 2.42}, "Hf": {"coordination": 6.1, "bond_A": 2.116, "bader_charge_e": 2.73}, "O": {"coordination": 3.1, "bond_A": 2.13, "bader_charge_e": -1.35}}, "mean_anion_shifts_from_fluorite_A": {"tetragonal_along_a": 0.338, "polar_along_c": -0.002, "antipolar_along_c": -0.014}, "mean_stress_in_the_plane_GPa": 4.6}, "gap_eV": {"r²SCAN+rVV10": 2.56, "HSE06": 4.06}}}, "with the layers changing roles": {"motion": "The spacer layers turn polar as the polar ones turn into spacers. Halfway is the Pbcn structure, or the tetragonal one where the antipolar shift vanishes.", "barrier_meV_per_formula_unit": {"r²SCAN+rVV10": 18.6, "r²SCAN": 11.4, "PBEsol": 16.0, "LDA": 24.8, "HSE06": 10.9}, "HSE06_along_the_band": {"about": "The r²SCAN+rVV10 top is image 13, where the start is 0. HSE06 was run on each inner image whose r²SCAN+rVV10 energy over the start is positive and exceeds 80% of HSE06's at that top, and its highest counts as its top. Its own path wasn't relaxed.", "energy_by_image_meV_per_formula_unit": {"1": 6.1, "2": 10.9, "13": 10.9, "14": 5.9}}, "polarisation_uC_per_cm2": {"r²SCAN+rVV10": 44.4, "r²SCAN": 41.3, "PBEsol": 44.7, "LDA": 48.1}, "steepest_slope_as_a_field_there_and_back_MV_per_cm": {"r²SCAN+rVV10": [19.8, 20.2], "r²SCAN": [21.4, 21.6], "PBEsol": [21.7, 22.0], "LDA": [23.2, 23.6]}, "reversed_state's_energy_meV_per_formula_unit": {"r²SCAN+rVV10": 0.0, "r²SCAN": 0.0, "PBEsol": 0.0, "LDA": 0.0}, "antipolar_shift_near_halfway_A": {"r²SCAN+rVV10": 0.27, "r²SCAN": 0.27, "PBEsol": 0.27, "LDA": 0.27}, "r²SCAN+rVV10": {"note": "A structure on the way lies below both polar states, so they're only metastable against it.", "anions'_mean_travel_against_the_cations_A": 0.518, "effective_charge_of_an_anion_over_that_travel_e": -1.85, "images": {"charge_switched_uC_per_cm2": [0.0, 5.5, 10.5, 16.3, 20.2, 28.4, 35.4, 41.3, 47.6, 52.9, 59.6, 69.0, 72.7, 78.3, 83.7, 88.8], "energy_meV_per_formula_unit": [0.0, 10.5, 18.7, 8.5, -2.3, -4.7, -22.8, -47.6, -46.2, -24.2, -5.3, -3.4, 8.6, 18.7, 10.0, 0.0], "largest_force_left_eV_per_A": 0.07}}, "top": {"r²SCAN+rVV10": {"a_b_c_A": [5.357, 5.147, 5.049], "angles_deg": [89.7, 92.4, 90.0], "volume_per_cation_site_A3": 34.77, "by_element": {"Ce": {"coordination": 6.6, "bond_A": 2.273, "bader_charge_e": 2.42}, "Hf": {"coordination": 6.4, "bond_A": 2.126, "bader_charge_e": 2.73}, "O": {"coordination": 3.2, "bond_A": 2.134, "bader_charge_e": -1.36}}, "mean_anion_shifts_from_fluorite_A": {"tetragonal_along_a": 0.391, "polar_along_c": -0.201, "antipolar_along_c": 0.264}, "mean_stress_in_the_plane_GPa": 5.3}, "gap_eV": {"r²SCAN+rVV10": 2.36, "HSE06": 3.96}}}, "across the cation planes": {"motion": "The threefold oxygens go on through a plane of cations, by the Pbcm structure. That moves charge the opposite way to the other two routes.", "barrier_meV_per_formula_unit": {"r²SCAN+rVV10": 168.6, "r²SCAN": 188.8, "PBEsol": 169.6, "LDA": 157.7, "HSE06": 206.5}, "polarisation_uC_per_cm2": {"r²SCAN+rVV10": 71.8, "r²SCAN": 74.3, "PBEsol": 71.7, "LDA": 70.3}, "steepest_slope_as_a_field_there_and_back_MV_per_cm": {"r²SCAN+rVV10": [16.1, 16.1], "r²SCAN": [17.3, 17.3], "PBEsol": [16.5, 16.5], "LDA": [16.3, 16.3]}, "reversed_state's_energy_meV_per_formula_unit": {"r²SCAN+rVV10": -0.1, "r²SCAN": -0.1, "PBEsol": -0.1, "LDA": -0.1}, "r²SCAN+rVV10": {"anions'_mean_travel_against_the_cations_A": 0.736, "effective_charge_of_an_anion_over_that_travel_e": -2.11, "images": {"charge_switched_uC_per_cm2": [0.0, 8.1, 19.0, 34.0, 52.1, 71.8, 91.5, 109.7, 124.8, 135.6, 143.7], "energy_meV_per_formula_unit": [0.0, 9.7, 41.3, 93.5, 145.9, 168.4, 146.1, 93.3, 41.0, 9.5, -0.1], "largest_force_left_eV_per_A": 0.04}}, "top": {"r²SCAN+rVV10": {"a_b_c_A": [5.357, 5.147, 4.839], "volume_per_cation_site_A3": 33.35, "by_element": {"Ce": {"coordination": 6.8, "bond_A": 2.29, "bader_charge_e": 2.4}, "Hf": {"coordination": 6.4, "bond_A": 2.145, "bader_charge_e": 2.72}, "O": {"coordination": 3.1, "bond_A": 2.141, "bader_charge_e": -1.35}}, "mean_anion_shifts_from_fluorite_A": {"tetragonal_along_a": 0.373, "polar_along_c": 0.605, "antipolar_along_c": 0.605}, "mean_stress_in_the_plane_GPa": 9.2}, "gap_eV": {"r²SCAN+rVV10": 2.01, "HSE06": 3.61}}}}, "easiest_uniform_route": {"r²SCAN+rVV10": "with the layers changing roles", "r²SCAN": "with the layers changing roles", "PBEsol": "with the layers changing roles", "LDA": "with the layers changing roles", "HSE06": "with the layers changing roles"}, "lowest_free_path_found": {"search": "PET-MAD relaxed 14 paths, towards 3 reversed states. The one that was kept, by its r²SCAN+rVV10 top, began as the route with the layers changing roles, taken as a moving front. It has 2 high summits in PET-MAD, of which r²SCAN+rVV10 refined 2.", "barrier_meV_per_formula_unit": {"r²SCAN+rVV10": 17.7, "r²SCAN": 10.6, "PBEsol": 15.1, "LDA": 22.7, "HSE06": 10.1}, "note": "Its rows of oxygen are in step at its top, as at a saddle of uniform reversal, though a single atom can lead the motion there.", "PET-MAD": {"deepest_well_on_the_way_under_both_polar_states_meV_per_formula_unit": 75}, "r²SCAN+rVV10": {"barrier_eV_per_cell": 0.57, "rows_of_oxygen_at_the_top": {"under a fifth of the way": 0, "on their way": 0, "over four fifths of the way": 16}}, "top": {"r²SCAN+rVV10": {"a_b_c_A": [5.357, 5.147, 5.05], "angles_deg": [89.6, 92.4, 90.0], "volume_per_cation_site_A3": 34.78, "by_element": {"Ce": {"coordination": 6.6, "bond_A": 2.274, "bader_charge_e": 2.42}, "Hf": {"coordination": 6.4, "bond_A": 2.127, "bader_charge_e": 2.73}, "O": {"coordination": 3.2, "bond_A": 2.135, "bader_charge_e": -1.36}}, "mean_anion_shifts_from_fluorite_A": {"tetragonal_along_a": 0.389, "polar_along_c": -0.199, "antipolar_along_c": 0.263}, "mean_stress_in_the_plane_GPa": 5.5}, "gap_eV": {"r²SCAN+rVV10": 2.33, "HSE06": 3.92}}}, "changes": {"from": "HfO2 with Ce on 6.25% of the cation sites, as a (001) film at 0% biaxial strain", "the barrier to uniform reversal with the layers changing roles, in meV per formula unit": "Not compared, as the two cases' bands pass by different structures halfway.", "the barrier to uniform reversal across the cation planes, in meV per formula unit": {"r²SCAN+rVV10": 2.0, "r²SCAN": 8.3, "PBEsol": 1.3, "LDA": -5.7, "HSE06": 9.9, "methods_agree_on_the_sign": "no"}, "the barrier on the lowest free path found, in meV per formula unit": {"r²SCAN+rVV10": -21.5, "r²SCAN": -28.6, "PBEsol": -20.3, "LDA": -14.9, "HSE06": -31.6, "methods_agree_on_the_sign": "yes", "note": "The two paths lead to different reversed states, by different routes, which the methods can rank differently. The two paths differ in kind, as only one has its rows in step at its top."}, "the polarisation that reverses by the tetragonal structure, in μC/cm²": {"r²SCAN+rVV10": -7.1, "r²SCAN": -8.1, "PBEsol": -6.9, "LDA": -5.8, "methods_agree_on_the_sign": "yes"}, "the polarisation that reverses across the cation planes, in μC/cm²": {"r²SCAN+rVV10": 2.4, "r²SCAN": 3.5, "PBEsol": 2.3, "LDA": 1.1, "methods_agree_on_the_sign": "yes"}}, "r²SCAN+rVV10_structure_at_the_top_with_the_layers_changing_roles": {"cell_A": [[10.713, 0.0, 0.0], [0.0, 10.294, 0.0], [-0.416, 0.059, 10.09]], "fractional_positions": {"Ce": "0.0118 0.9978 0.0307; 0.2313 0.4954 0.2739", "Hf": "0.0172 0.0087 0.5192; 0.9771 0.2683 0.2844; 0.9885 0.2620 0.7852; 0.0098 0.5111 0.0148; 0.0179 0.4914 0.5372; 0.9854 0.7619 0.2877; 0.9776 0.7592 0.7742; 0.2391 0.9913 0.2890; 0.2311 0.9881 0.7768; 0.2704 0.2409 0.0152; 0.2701 0.2585 0.5332; 0.2386 0.4911 0.7876; 0.2696 0.7634 0.0337; 0.2644 0.7482 0.5272; 0.5194 0.9920 0.0337; 0.5176 0.0076 0.5246; 0.4806 0.2601 0.2800; 0.4900 0.2590 0.7863; 0.5130 0.5064 0.0236; 0.5180 0.4931 0.5356; 0.4875 0.7645 0.2894; 0.4798 0.7606 0.7809; 0.7370 0.9920 0.2886; 0.7293 0.9845 0.7804; 0.7655 0.2451 0.0232; 0.7680 0.2587 0.5339; 0.7265 0.4895 0.2810; 0.7363 0.4890 0.7875; 0.7659 0.7550 0.0349; 0.7644 0.7428 0.5204", "O": "0.1911 0.0972 0.1151; 0.0721 0.0958 0.3460; 0.1873 0.0953 0.6007; 0.0897 0.1079 0.8566; 0.0755 0.3851 0.1609; 0.1305 0.3514 0.4138; 0.1152 0.3596 0.6636; 0.1417 0.3633 0.9136; 0.1770 0.6016 0.0875; 0.0719 0.6068 0.3753; 0.1855 0.5932 0.6127; 0.0713 0.5935 0.8420; 0.1222 0.8519 0.1674; 0.1408 0.8666 0.4164; 0.0862 0.8798 0.6630; 0.1401 0.8547 0.9046; 0.4386 0.1517 0.1061; 0.3269 0.1533 0.3667; 0.4362 0.1575 0.6137; 0.3317 0.1498 0.8509; 0.3410 0.3658 0.1564; 0.3938 0.3883 0.4124; 0.3640 0.3918 0.6614; 0.3922 0.3871 0.9096; 0.4283 0.6527 0.1194; 0.3260 0.6689 0.3580; 0.4343 0.6539 0.6077; 0.3287 0.6505 0.8673; 0.3668 0.8942 0.1623; 0.3915 0.8956 0.4138; 0.3394 0.8729 0.6644; 0.3890 0.8923 0.9101; 0.6865 0.0923 0.1136; 0.5762 0.0976 0.3539; 0.6866 0.0978 0.6086; 0.5819 0.0996 0.8667; 0.5844 0.3804 0.1643; 0.6390 0.3576 0.4093; 0.6143 0.3585 0.6608; 0.6400 0.3608 0.9118; 0.6796 0.5971 0.1062; 0.5746 0.6015 0.3689; 0.6843 0.5930 0.6141; 0.5748 0.5959 0.8533; 0.6125 0.8591 0.1610; 0.6396 0.8632 0.4123; 0.5868 0.8786 0.6639; 0.6364 0.8542 0.9088; 0.9317 0.1661 0.1121; 0.8266 0.1525 0.3681; 0.9366 0.1596 0.6117; 0.8342 0.1428 0.8613; 0.8301 0.3741 0.1651; 0.8854 0.3984 0.4110; 0.8636 0.3914 0.6622; 0.8885 0.3838 0.9116; 0.9335 0.6595 0.1135; 0.8205 0.6570 0.3491; 0.9317 0.6533 0.6034; 0.8303 0.6414 0.8716; 0.8575 0.8876 0.1638; 0.8901 0.8905 0.4122; 0.8349 0.8697 0.6607; 0.8798 0.8811 0.9031"}}, "notes_on_the_results": {"doubts": ["In r²SCAN+rVV10 the band by the tetragonal structure falls into another phase, and has its top between two forms of that, so its top (54.2 meV per formula unit) isn't counted as this route's barrier, and nor are the other methods'.", "In r²SCAN+rVV10 the band with the layers changing roles passes through a structure 48 meV per formula unit below both polar states. The barrier that is given counts from the start, and the climb out of that structure is larger.", "In PET-MAD the free path passes through a structure 75 meV per formula unit below both polar states. The barrier that is given counts from the start, and the climb out of that structure is larger.", "On the free path HSE06 has only a point at the r²SCAN+rVV10 top, and is much lower there. Its own top may lie elsewhere on that path and be higher."]}, "run_times": ["tighter r²SCAN+rVV10 relaxations of the phases in our DFT code, 7 runs (96 atoms): 58 to 199 s each on 8 vCPUs (AMD EPYC, Intel Xeon).", "one route's r²SCAN+rVV10 relaxations and elastic bands in our DFT code, with starts and steps from PET-MAD, 3 runs (96 atoms): 1,066 to 5,717 s each on 8 vCPUs (AMD EPYC, Intel Xeon).", "a search for paths with PET-MAD, and its r²SCAN+rVV10 saddles in our DFT code, 2 runs (96 atoms): 1,816 to 1,898 s each on 16 vCPUs (Intel Xeon).", "r²SCAN+rVV10 single points in our DFT code, with a search for lower electronic states and Bader charges (96 atoms): 4,167 s on 8 vCPUs (Intel Xeon).", "the phases, bands and saddle relaxed again in r²SCAN, in our DFT code, with steps from PET-MAD (96 atoms): 4,603 s on 8 vCPUs (Intel Xeon).", "tighter r²SCAN relaxations of the phases in our DFT code (96 atoms): 354 s on 8 vCPUs (Intel Xeon).", "r²SCAN single points in our DFT code, with a search for lower electronic states (96 atoms): 1,264 s on 8 vCPUs (Intel Xeon).", "the phases, bands and saddle relaxed again in PBEsol, in our DFT code, with steps from PET-MAD (96 atoms): 3,251 s on 8 vCPUs (Intel Xeon).", "tighter PBEsol relaxations of the phases in our DFT code (96 atoms): 333 s on 8 vCPUs (Intel Xeon).", "PBEsol single points in our DFT code, with a search for lower electronic states (96 atoms): 992 s on 8 vCPUs (Intel Xeon).", "the phases, bands and saddle relaxed again in LDA, in our DFT code, with steps from PET-MAD (96 atoms): 2,352 s on 8 vCPUs (Intel Xeon).", "tighter LDA relaxations of the phases in our DFT code (96 atoms): 260 s on 8 vCPUs (Intel Xeon).", "LDA single points in our DFT code, with a search for lower electronic states (96 atoms): 761 s on 8 vCPUs (Intel Xeon).", "HSE06 single points in our DFT code, with a search for lower electronic states (96 atoms): 6,988 s on 16 vCPUs (AMD EPYC).", "r²SCAN+rVV10 single points in our DFT code, with a search for lower electronic states and Berry phases (96 atoms): 6,960 s on 8 vCPUs (Intel Xeon).", "r²SCAN single points in our DFT code, with a search for lower electronic states and Berry phases (96 atoms): 12,580 s on 8 vCPUs (Intel Xeon).", "PBEsol single points in our DFT code, with a search for lower electronic states and Berry phases (96 atoms): 2,355 s on 8 vCPUs (Intel Xeon).", "LDA single points in our DFT code, with a search for lower electronic states and Berry phases (96 atoms): 6,221 s on 8 vCPUs (Intel Xeon).", "HSE06 single points in our DFT code, with a search for lower electronic states (96 atoms): 57 s on one H100."]}